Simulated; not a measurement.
{"formula": "Li5AlS4", "space_group": "P2_1/m", "property": "lattice thermal conductivity", "of": {"temperature_K": 600}, "method": {"name": "the phonons' Boltzmann equation with three-phonon, four-phonon and isotope scattering, and wave-like tunnelling between branches, on forces from r²SCAN", "program": "The DFT code, phono3py 4.13 and FourPhonon 1.3, with our own scripts for the force constants", "known_error": "In our tests near 300 K, some in PBEsol, crystals that were too anharmonic for this method or had imaginary modes came out at 0.3 to 4 times the measured value."}, "notes": ["The crystal is taken as perfectly ordered, and any mixing of its elements on one kind of site, as in a solid solution, would usually lower the conductivity, and greatly if their masses differ widely.", "An element's sites are numbered in the order in which the structure lists them.", "Wavevectors q are in the reciprocal axes of the conventional cell.", "The remaining notes are on the crystal's structure and ground state.", "The gap in r²SCAN is typically 20 to 30% too narrow, by our tests."], "caution": "Some of these results are doubtful; see the notes after them.", "structure": {"cell": {"a": 6.227, "b": 7.785, "c": 6.867, "beta": 90.76}, "sites": [["Li", "2a", 0, 0, 0], ["Li", "2e", 0.0159, 0.25, 0.4642], ["Li", "2e", 0.3446, 0.25, 0.8347], ["Li", "4f", 0.354, 0.5154, 0.3343], ["Al", "2e", 0.6322, 0.25, 0.1739], ["S", "2e", 0.2687, 0.25, 0.175], ["S", "2e", 0.7522, 0.25, 0.8676], ["S", "4f", 0.243, 0.5147, 0.6697]], "relaxed_in": "r²SCAN", "starting_structure": "a calculated one from the Open Quantum Materials Database"}, "values": {"conductivity_W_per_m_K": null}, "ground_state": {"method": "r²SCAN", "program": "dft", "energy_above_hull_meV_per_atom": 10, "magnetic_order": "none"}, "notes_on_the_results": {"notes": ["The conductivity isn't settled, since in displacements as large as thermal motion's at 600 K the cubic forces are 31.1% of the harmonic ones, and we trust force constants of the lattice at rest only up to 30%. The fitted force constants give no imaginary phonon.", "Its phonons' widths are on average 29.4% of their frequencies, counting none as over 100%, where we trust this perturbation theory only up to 8%. Without four-phonon scattering, whose calculated rates are unsure once they are so high, the mean width would be 9.0%. The solution itself came to 0.80 W/(m K), as a mean over directions. That and the figures below may be far off, and count as no values. In our tests, crystals that were too anharmonic mostly came out at 0.4 to 0.9 times their measured conductivities, but CuI at 4 times. The force constants were fitted to the forces in 70 randomly displaced supercells, with Born charges found by perturbation theory with r²SCAN.", "By direction, the solution came to 0.80 W/(m K) along a, 0.80 along b and 0.81 along c.", "The heat capacity is 2.39 MJ/(m³ K). In displacements as large as classical thermal motion's, the cubic forces are 31% of the harmonic ones. The strongest bonds set that figure, which says little of a loosely held atom. Over all the modes, most of which carry little heat, the phonons' widths are on average 29.4% of their frequencies, and would be 9.0% without four-phonon scattering. Four-phonon collisions make 34% of the scattering of those that carry the heat.", "Half of the heat is carried by phonons below 50 cm⁻¹, and nine tenths below 283, in a spectrum that reaches 516. Half is carried by free paths of over 3.8 nm, in modes that hold 0.35% of the heat capacity. Half is carried by phonons that are faster than 3.7 km/s, and half by those that live longer than 1.00 ps. These medians follow whichever modes still carry the heat, so more scattering can raise them.", "By frequency, in steps of 50 cm⁻¹ from zero, the shares of the heat are 50, 30, 4, 3, 3, 1, 1, 1, 2 and 5%. By branch, counted from the lowest at each wavevector, the first 6 carry 19, 36, 23, 2, 1 and 0%, and the other 54 together 19%.", "These are the 8 modes with the largest shares of the heat on this mesh of 343 wavevectors, each with its number of equivalent wavevectors, its frequency, speed and lifetime, and their joint share: branch 2 at q = (1/7, 1/7, 0), ×4, 39 cm⁻¹, 3.9 km/s, 4.1 ps, 5.2%; branch 3 at q = (1/7, 0, 0), ×2, 45 cm⁻¹, 5.6 km/s, 2.6 ps, 4.5%; branch 2 at q = (0, 1/7, 0), ×2, 24 cm⁻¹, 3.9 km/s, 6.4 ps, 3.9%; branch 3 at q = (0, 0, 1/7), ×2, 43 cm⁻¹, 6.2 km/s, 2.1 ps, 3.7%; branch 3 at q = (0, 1/7, 0), ×2, 38 cm⁻¹, 5.9 km/s, 2.6 ps, 3.6%; branch 2 at q = (0, 1/7, 1/7), ×4, 36 cm⁻¹, 4.2 km/s, 2.3 ps, 3.2%; branch 3 at q = (1/7, 1/7, 0), ×4, 55 cm⁻¹, 5.5 km/s, 1.0 ps, 2.5%; branch 2 at q = (1/7, 1/7, 1/7), ×4, 46 cm⁻¹, 3.7 km/s, 2.5 ps, 2.5%. The modes nearest Γ also stand for the longer waves that the mesh misses, so their shares, and those of the lowest frequencies, depend on the mesh. The four-phonon rates are sampled at random, so the lifetime and share of a mode that is scattered mostly that way can be far off.", "It would be 32% higher without four-phonon scattering, the same with one isotope of each element, and the same by relaxation times. Tunnelling between modes gives 65% of it, or 0.52 W/(m K), which is left out of the shares of the heat above. Our own correction for the longest sound waves, which phono3py's mesh samples poorly, gives 7% of the conductivity. In grains of 100 nm, whose walls scatter every phonon, it is 0.78 W/(m K), or 98% as much. That includes 0.52 W/(m K) of tunnelling, which was calculated again with the walls' scattering added to the modes' widths. Of the heat in those grains, tunnelling aside, half is carried below 54 cm⁻¹ and nine tenths below 304, and the lowest three branches carry 77%. With tunnelling, the conductivity within such a grain is 0.77 W/(m K) along a, 0.78 along b and 0.79 along c. Tunnelling isn't calculated again for the mean values without four-phonon scattering and with one isotope of each element, but is held at 0.52 W/(m K).", "By the fitted force constants, the lowest optical mode at Γ is 94 cm⁻¹, moving the atoms mostly along b, with 70% of its kinetic energy on S (47% on S3 and 17% on S1), 18% on Li and 12% on Al; and the lowest mode of the waves that double the cell, at q = (0, 0, 1/2), is 48 cm⁻¹, moving the atoms mostly along b, with 66% of its kinetic energy on S (36% on S3 and 15% on S2), 21% on Li and 13% on Al. A mode can be low because its atoms are heavy, so these shares needn't show which atom is held most loosely.", "At 600 K its phonons are strongly damped. Heat then also shifts their frequencies, which is left out, and can change the value by a third or more.", "A separate calculation of its harmonic spectrum, by frozen waves, found no imaginary mode at its own wavevectors.", "The remaining notes are on the crystal's structure and ground state.", "The crystal lies 10 meV per atom above another structure of this formula, one built by analogy with a form of Li₅AlO₄, in space group Pmmn."]}, "run_times": {"this_property": ["Drawing of randomly displaced supercells: 2 s on 4 vCPUs (AMD EPYC).", "r²SCAN single point, 74 runs: from 6 s (80 atoms, 4 k-points) to 34 s (100 atoms, 9 k-points) on 16 vCPUs (AMD EPYC), summing to 14 min.", "r²SCAN DFPT permittivity and Born charges with their ground state (20 atoms, 36 k-points, further k-points of its own for the field's response): 20 s on 16 vCPUs (AMD EPYC).", "phono3py and FourPhonon, phonon Boltzmann transport with three-phonon scattering and randomly sampled four-phonon processes, after a fit of force constants to given forces (20 atoms, 343 three-phonon q-points): 6.3 min on 16 vCPUs (Intel Xeon).", "Together these used 5.5 vCPU-hours."]}}